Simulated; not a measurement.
{"formula": "CuAu8In2", "space_group": "Immm", "property": "orbital make-up of the electronic states", "method": {"name": "r²SCAN, with Löwdin's projections of the states", "program": "our DFT code", "known_error": "In our tests on 61 crystals, our DFT code and VASP agreed within 0.05 eV on a centre and 1 point on a share nine times in ten, but another choice of orbitals often changes a share by 10 to 60% of itself, and typically moves a centre by 0.1 eV, or by 0.3 for an early metal's d and 0.7 for a metal's p."}, "notes": ["Our DFT code projects the states on free atoms' orbitals, made orthogonal by Löwdin's method, and our own script averages over energy, so counts and shares are approximate.", "A shell's centre is the mean energy of the middle 80% of its filled states, over all its element's atoms, and its marks are the means around their 10% and 90% points. Its count includes its share of the bonds, so a formally empty shell has one too.", "Energies are from the Fermi level, and states are counted down to −12 eV, or −17 for In 5s and In 5p. A shell may have gaps between its marks, so its centre is a mean and needn't be a level. Weight in a distant band can pull a mark far out, and the centre too.", "Densities of states are of both spins, and are converged to about 5%, except beside narrow peaks and in dips. Those at the Fermi level are averaged over about 0.1 eV, so beside a steep edge they take in its tail.", "These states are calculated without spin–orbit coupling, which would split Au 5d and In 5p."], "caution": "Some of these results are doubtful; see the notes after them.", "structure": {"cell": {"a": 4.076, "b": 8.141, "c": 12.256}, "sites": [["Cu", "2a", 0, 0, 0], ["Au", "4h", 0, 0.272, 0.5], ["Au", "4j", 0.5, 0, 0.1776], ["Au", "8l", 0, 0.2486, 0.1586], ["In", "4i", 0, 0, 0.3566]], "relaxed_in": "r²SCAN", "starting_structure": "a calculated one from the Alexandria database"}, "values": {"filled_shells": {"Cu 3d": {"electrons_per_atom": 9.8, "centre_eV": -2.31, "lower_mark_eV": -4.1, "upper_mark_eV": -1.7}, "Au 5d": {"electrons_per_atom": 9.7, "centre_eV": -4.64, "lower_mark_eV": -6.4, "upper_mark_eV": -2.7}, "In 5s": {"electrons_per_atom": 1.4, "centre_eV": -5.93, "lower_mark_eV": -8.9, "upper_mark_eV": -1.0}, "In 5p": {"electrons_per_atom": 2.3, "centre_eV": -3.99, "lower_mark_eV": -7.5, "upper_mark_eV": -0.5}}, "states_at_the_fermi_level_per_eV_per_atom": 0.31, "mean_states_per_eV_per_atom_in_ranges_from_the_fermi_level": {"−1.5 to 0 eV": 0.32, "−0.3 to 0 eV": 0.33, "0 to 0.3 eV": 0.31, "0 to 1.5 eV": 0.29}, "shares_at_the_fermi_level_percent": {"In 5p": 23, "Au 5d": 23, "In 5s": 8, "Cu 3d": 3, "the rest": 42}, "states_at_the_fermi_level_per_eV_per_atom_of_its_element": {"Cu 3d": 0.1, "Au 5d": 0.099, "In 5s": 0.14, "In 5p": 0.4}}, "ground_state": {"method": "r²SCAN", "program": "our DFT code", "energy_above_hull_meV_per_atom": 14, "magnetic_order": "none"}, "notes_on_the_results": {"notes": ["Within 1.5 eV of the Fermi level the density of states, per eV and atom and averaged over about 0.1 eV, is highest (0.39) at the lower end of that range. Within 1.5 eV of the Fermi level it is lowest (0.27) at +1.35 eV.", "The rest of the states lies in shells that aren't named, such as most elements' outer s, or in no orbital, as between the atoms. At the Fermi level it is so large that the named shells are a poor description. Most metals' empty p shells aren't projected on, so their neighbours' counts and shares take in part of that weight.", "The remaining notes are on the crystal's structure and ground state.", "The crystal's relaxation moved far from the starting structure."]}, "run_times": {"this_property": ["Our DFT code, r²SCAN single point with density of states (11 atoms, 9×9×9 k-mesh, 17×17×17 k-mesh for the density of states): 2.3 min on 16 vCPUs (Intel Xeon)."]}}